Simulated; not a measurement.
{"formula": "Na2PbTcCl8", "space_group": "P2/m", "property": "refractive index and optical absorption", "method": {"name": "r²SCAN+rVV10 by independent particles, moved to HSE06's gap, without excitons, local fields, phonons or spin–orbit coupling", "program": "dft", "known_error": "We have no test on magnets, and in our tests on 54 other crystals with direct gaps over 1.2 eV, it missed the refractive index measured below the gap by 3% on average."}, "notes": ["In a magnet one shift for all transitions is crude, and those within an ion's own shell, which colour many such crystals, are missing. With Pb, spin–orbit coupling could lower the edge by anything from almost nothing to about 1.2 eV, and no value from this spectrum is corrected for that. If p, d or f levels of Pb form a band edge, spin–orbit coupling mixes them, which can brighten a weak or forbidden transition, though not one that parity forbids, and can shrink the spread between polarisations.", "Spin–orbit coupling, which is left out, may change the gap and this spectrum.", "The onsets share the error of HSE06's gap. In our one test on a magnet of a 4d or 5d metal HSE06's gap was about 2 eV wider than the measured one, and in 44 magnetic insulators of 3d metals it missed by 0.7 eV on average.", "The remaining notes are on the crystal's structure and ground state.", "Without a U, the gap in r²SCAN+rVV10 of a compound with moments on an open d shell can be several times too narrow.", "r²SCAN+rVV10 can choose the wrong magnetic order, or give one to a crystal that really has none."], "values": {"refractive_index_at_long_wavelengths": 2.0, "electronic_permittivity": 4.01, "refractive_index_at_589_nm": 2.07, "refractive_index_at_589_nm_by_polarisation": {"at 39° from a": 2.0, "along b": 2.11, "at 39° from c": 2.14}, "birefringence_at_long_wavelengths": 0.207, "birefringence_at_589_nm": 0.139, "abbe_number": null, "onset_of_direct_absorption_at_1_per_μm_eV": 1.89, "onset_above_band_gap_eV": 0.05, "onset_of_direct_absorption_at_10_per_μm_eV": 2.93, "direct_absorption_at_589_nm_per_μm": 4.8, "efficiency_of_an_ideal_solar_cell_0.5_μm_thick_by_direct_absorption_percent": 24.0}, "structure": {"cell": {"a": 6.058, "b": 8.207, "c": 6.325, "beta": 90.9}, "sites": [["Na", "2i", 0, 0.2541, 0], ["Pb", "1g", 0.5, 0, 0.5], ["Tc", "1h", 0.5, 0.5, 0.5], ["Cl", "2m", 0.2304, 0, 0.148], ["Cl", "2n", 0.2773, 0.5, 0.1898], ["Cl", "4o", 0.2713, 0.296, 0.6451]], "relaxed_in": "r²SCAN+rVV10", "starting_structure": "a calculated one from the Alexandria database"}, "ground_state": {"method": "r²SCAN+rVV10", "program": "dft", "energy_above_hull_meV_per_atom": 79, "magnetic_order": "antiferromagnetic"}, "notes_on_the_results": {"notes": ["Every transition is moved up by 0.71 eV, which makes the least direct gap 1.89 eV, as in HSE06. The band gap in HSE06 is 1.84 eV, and without phonons nothing is absorbed between the two.", "The transition across r²SCAN+rVV10's least direct gap is weak: its Kane energy 2|p|²/m is 0.17 eV, as a mean over polarisations. No transition at that point up to 3.0 eV higher has a mean Kane energy of 1 eV.", "Some polarisation reaches 1 per μm at 1.89 eV, and at 2.68 eV all of them do, a spread of 0.79 eV. The first polarisation lies along b and the last at 22° from c, 90° apart.", "Up to 9 eV, the mean ε₂, smoothed by 0.1 eV, has 5 peaks, of which the lowest in energy and the most prominent are 1.1 at 2.0 eV, 2.4 at 4.2 eV, 5.0 at 6.5 eV and 4.5 at 7.3 eV.", "Light of 589 nm lies above the direct gap, so the index there is the real part of a complex one, which we haven't tested and which can change fast with the wavelength. The mean index doesn't rise from 656 nm to 486, where it is 2.50 and 1.90, so it has no Abbe number.", "Sunlight (AM1.5G) offers 18.5 mA/cm² above the band gap of 1.84 eV, of which a film 500 nm thick on a mirror, with no reflection at its front, absorbs 16.9. With only the radiative loss of a perfect absorber with that gap, a film's efficiency would be 24.0%."]}, "run_times": {"this_property": ["HSE06 single point with band energies (24 atoms, 12 k-points, bands at 4 k-points, spin-polarised): 90 s on 16 vCPUs (Intel Xeon).", "r²SCAN+rVV10 single point with independent-particle optics (24 atoms, 75 k-points, 226 bands, k·p interpolation between the k-points, spin-polarised): 4.4 min on 16 vCPUs (Intel Xeon).", "r²SCAN+rVV10 single point with independent-particle optics (24 atoms, 75 k-points, 1 k-point for the optics, 47 empty bands, spin-polarised): 85 s on 16 vCPUs (Intel Xeon).", "Together these used 1.9 vCPU-hours."]}}